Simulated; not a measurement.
{"formula": "Zr6Co5Ni", "space_group": "Immm", "property": "Bader charges", "method": {"name": "r²SCAN, with Bader's analysis of the density", "program": "our DFT code", "known_error": "In our tests on over 100 crystals, our DFT code's and VASP's mean charges of an element differed by 0.01 e in the median, and by about 0.3 e at most, in perchlorates, where our DFT code's match a calculation with all the electrons."}, "notes": ["A Bader charge is not an oxidation state: in a salt it's usually smaller, and in an alloy it also counts how the atoms share the space.", "Our own script averages the atoms' charges, and gives any maximum of the density on a bond between two like atoms of a non-metal or metalloid to those atoms.", "Electrons between the atoms, as in an electride, count as an atom's unless the density has a maximum there.", "The remaining notes are on the crystal's structure and ground state.", "r²SCAN puts the magnetic metals Cr, Fe and Co too low in energy beside many of their compounds, so one that has been made can seem unstable, most of all where that element is among its competing phases.", "r²SCAN can give a metal moments that are too large, or that the real one lacks, and can choose the wrong order."], "values": {"mean_charges_e": {"Zr": 1.34, "Co": -1.34, "Ni": -1.38}, "mean_basin_volumes_Å3": {"Zr": 14.5, "Co": 18.6, "Ni": 18.3}}, "structure": {"cell": {"a": 4.542, "b": 6.406, "c": 13.625}, "sites": [["Zr", "4g", 0, 0.2503, 0], ["Zr", "8l", 0, 0.2494, 0.3335], ["Co", "2b", 0, 0.5, 0.5], ["Co", "4i", 0, 0, 0.1657], ["Co", "4j", 0.5, 0, 0.3334], ["Ni", "2c", 0.5, 0.5, 0]], "relaxed_in": "r²SCAN", "starting_structure": "a calculated one from the Alexandria database"}, "ground_state": {"method": "r²SCAN", "program": "our DFT code", "energy_above_hull_meV_per_atom": 32, "magnetic_order": "ferrimagnetic"}, "run_times": {"this_property": ["Our DFT code, r²SCAN single point with Bader charges (12 atoms, 480 k-points, spin-polarised): 53 s on 16 vCPUs (AMD EPYC)."]}}